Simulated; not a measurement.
{"formula": "Mg2IrIn", "space_group": "P6_3/mmc", "property": "electric field gradients and quadrupole couplings", "method": {"name": "r²SCAN", "program": "dft", "known_error": "These runs use's own PAW data, which differ from the ground state's."}, "notes": ["The gradients are for atoms at rest. Vzz is the tensor's principal value of largest size. A coupling is the size of eQVzz/h, for the isotope's tabulated quadrupole moment Q (Stone, IAEA, INDC(NDS)-0833, 2021).", "Spin–orbit coupling is left out, which can move the gradients at and beside Ir and In. In our tests it moved some heavy elements' by next to nothing, and Bi's in Bi₂Se₃ by over half."], "caution": "Some of these results are doubtful; see the notes after them.", "structure": {"cell": {"a": 4.625, "c": 8.282}, "sites": [["Mg", "4f", "1/3", "2/3", 0.578], ["Ir", "2c", "1/3", "2/3", 0.25], ["In", "2b", 0, 0, 0.25]], "relaxed_in": "r²SCAN", "starting_structure": "a calculated one from the Open Quantum Materials Database"}, "values": {"sites": {"Mg": {"Vzz_1e21_V_per_m2": -0.99, "asymmetry": 0.0, "isotope": "25Mg", "quadrupole_coupling_size_MHz": 4.79, "highest_NQR_line_MHz": 1.44}, "Ir": {"Vzz_1e21_V_per_m2": 7.05, "asymmetry": 0.0, "Vzz_axis": "along c (towards a neighbouring Mg)", "isotope": "191Ir", "quadrupole_coupling_size_MHz": 139, "highest_NQR_line_MHz": 69.5}, "In": {"Vzz_1e21_V_per_m2": 30.7, "asymmetry": 0.0, "isotope": "115In", "quadrupole_coupling_size_MHz": 574, "highest_NQR_line_MHz": 95.6}}}, "ground_state": {"method": "r²SCAN", "program": "dft", "energy_above_hull_meV_per_atom": 0, "magnetic_order": "none"}, "notes_on_the_results": {"notes": ["At Ir, a coarser mesh of k-points changes the gradient by 16%.", "By Löwdin's projections in the DFT code, Ir's d orbitals hold 8.57 electrons, and dxy + dx²−y² − (dxz + dyz)/2 − dz² is −0.10, with z along the axis of Vzz. These counts move charge from anions to cations, so they compare only between sites with like neighbours, and to about 0.03 electron. A positive imbalance makes Vzz more positive, but uneven p orbitals, which aren't counted, often outweigh it.", "The gradient at Ir is less sure than the known error says.", "At Mg and In, a coarser mesh of k-points may change the gradient by up to a quarter, or by 0.04 × 10²¹ V/m² where it is small."]}, "run_times": {"this_property": ["r²SCAN single point with electric field gradients (8 atoms, 3,000 k-points): 78 s on 4 vCPUs (Intel Xeon).", "r²SCAN single point with electric field gradients on a coarser k-mesh as a check (8 atoms, 1,568 k-points): 27 s on 4 vCPUs (Intel Xeon).", "r²SCAN single point (8 atoms, 726 k-points): 13 s on 4 vCPUs (AMD EPYC).", "Together these used 7.9 vCPU-minutes."]}}